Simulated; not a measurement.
{"material": "amorphous Hf₅₉La₄₁ oxynitride with 29% N", "nominal_atomic_percent": {"Hf": 22.98, "La": 15.97, "N": 17.71, "O": 43.35}, "how_its_cells_were_made": "The learned potential PET-MAD-S 1.6 cooled 6 melts of about 101 atoms (starting temperature 4400 to 4500 K) at 97 to 99 K/ps, with its pressure corrected to DFT's, to 45% of their starting temperature, and then to 300 K in a few ps. VASP, in r²SCAN+rVV10 without spin, then relaxed each glass's atoms and volume at 0 K. Springs kept the hot anions from pairing. So fast a quench leaves more disorder than a real glass has, and the composition may really crystallise or unmix.", "cell": "Number 6 of 6. One cell's values scatter about the glass's.", "atoms_in_the_cell": {"Hf": 22, "La": 17, "N": 17, "O": 44}, "structure": {"method": "A learned potential's quench, last relaxed in r²SCAN+rVV10 by our DFT code.", "cubic_cell_side_angstrom": 11.48, "positions_angstrom": {"Hf": [[10.27, 0.51, 2.54], [5.06, 8.21, 2.16], [10.7, 10.57, 8.24], [6.15, 6.27, 6.47], [9.89, 9.3, 11.12], [2.95, 6.42, 0.75], [6.09, 1.1, 10.59], [3.62, 4.36, 3.26], [5.09, 9.62, 10.54], [9.81, 3.64, 3.43], [1.52, 1.86, 3.95], [7.16, 3.84, 8.42], [4.1, 3.77, 10.87], [4.12, 6.56, 9.12], [0.32, 6.61, 2.4], [1.93, 9.18, 11.46], [2.03, 9.9, 2.97], [1.34, 3.49, 1.0], [6.42, 3.73, 4.92], [5.69, 9.77, 4.9], [6.75, 6.78, 10.76], [5.4, 0.3, 7.28]], "La": [[0.99, 4.51, 9.5], [7.47, 10.53, 1.78], [8.04, 0.74, 5.18], [7.64, 9.21, 8.22], [7.07, 3.48, 1.5], [4.38, 0.84, 2.26], [3.13, 7.29, 4.96], [0.98, 7.87, 8.38], [3.53, 3.51, 7.02], [9.65, 6.04, 6.53], [2.25, 11.02, 6.15], [10.58, 9.43, 4.99], [8.42, 6.87, 2.83], [10.79, 2.35, 7.04], [9.76, 1.41, 10.56], [9.87, 5.75, 11.17], [2.2, 0.66, 9.57]], "N": [[7.52, 4.64, 6.49], [5.7, 7.95, 9.3], [2.25, 2.69, 10.85], [5.88, 11.05, 9.16], [1.59, 8.15, 1.84], [9.19, 10.52, 9.58], [0.94, 5.6, 0.69], [3.27, 4.47, 1.17], [7.01, 10.63, 6.32], [5.54, 11.13, 0.47], [4.01, 9.39, 3.38], [0.21, 9.22, 10.32], [9.8, 11.04, 0.87], [4.88, 5.79, 10.97], [4.37, 10.47, 6.23], [4.93, 5.03, 5.13], [8.76, 1.97, 2.94]], "O": [[10.18, 5.14, 2.19], [1.27, 3.39, 7.64], [9.14, 10.73, 3.67], [2.69, 3.3, 4.79], [5.3, 7.84, 5.51], [5.16, 2.39, 0.44], [5.6, 2.78, 9.34], [11.47, 2.46, 2.64], [1.22, 10.16, 7.96], [4.28, 6.47, 2.62], [2.63, 2.54, 2.39], [1.84, 5.66, 3.48], [7.88, 4.57, 3.61], [2.39, 7.15, 10.26], [7.84, 7.39, 6.58], [6.02, 2.12, 6.19], [2.92, 6.9, 7.38], [10.41, 8.72, 7.25], [3.25, 4.61, 9.16], [6.79, 8.62, 3.22], [5.41, 5.33, 8.03], [6.5, 8.47, 0.54], [1.45, 9.01, 4.83], [2.16, 10.82, 1.13], [5.38, 3.14, 3.15], [10.96, 3.42, 11.18], [0.35, 11.15, 3.5], [3.52, 1.21, 7.71], [3.91, 8.4, 0.48], [7.71, 5.72, 0.9], [10.05, 11.46, 6.55], [2.77, 0.32, 3.87], [6.25, 11.41, 3.6], [11.43, 0.92, 8.93], [10.07, 7.68, 1.27], [7.71, 1.72, 0.01], [0.87, 1.4, 5.73], [8.72, 2.61, 8.54], [10.38, 7.15, 4.21], [3.18, 10.04, 10.07], [8.65, 7.76, 10.35], [7.75, 5.18, 9.72], [10.27, 3.88, 5.31], [10.87, 5.97, 8.55]]}}, "density": {"method": "The volume that VASP's r²SCAN+rVV10 gave after the learned potential's quench.", "known_error": "It was 4% from the measured density (root mean square) in 45 oxide glasses and dense films.", "g_per_cm3": 7.94}, "thermal_conductivity": {"method": "Calculated by the harmonic theory of Allen and Feldman, in r²SCAN+rVV10 without spin, by our plane-wave PAW DFT code. That relaxed the cell's atoms again at its volume, to 0.003 eV/Å, and found its force constants by perturbation theory, at 500 eV and Γ. They were interpolated to 4×4×4 wavevectors, with the long-ranged forces of the Born charges. A mode's diffusivity sums its couplings to the others by the heat flux, and we gave that sum's delta function a Gaussian's standard deviation of 0.93 meV, which is four spacings of the lower half of the modes. The modes have Bose–Einstein statistics, and the structure is frozen at every temperature. Anharmonicity, the long free paths of sound waves, any electrons' heat and a film's interfaces are left out.", "known_error": "It usually reads low, and it failed its check on films. For about 55 bulk oxide glasses at room temperature, it gave a median 0.8 of the measured value, and 0.65 to 1.1 for eight in ten. About a quarter of those were measured as diffusivities, which we multiplied by our own heat capacities. For 19 oxide and nitride films the median was 0.8 too, but that range was 0.5 to 1.6, and it predicted the changes between one laboratory's films no better than assuming none. In–Zn and In–Ga–Zn oxides read 0.45 to 0.75, and no oxide of Hf or Zr could be checked. Other temperatures are nearly unchecked, and the cold values can be much lower still, as Si₃N₄'s was at 100 K.", "at_300_k_w_per_m_k": 0.727, "along_x_y_and_z_at_300_k_w_per_m_k": [0.723, 0.742, 0.714], "by_temperature_w_per_m_k": {"100 K": 0.409, "150 K": 0.534, "200 K": 0.623, "250 K": 0.684, "300 K": 0.727, "400 K": 0.778, "500 K": 0.806, "600 K": 0.822}}, "dielectric_response": {"method": "Perturbation theory in r²SCAN+rVV10 by our DFT code, on a shifted 2×2×2 mesh, with the ions' part from the harmonic modes at Γ. One soft mode can dominate that part in a cell.", "known_error": "These weren't themselves checked against measurements. In 356 oxide cells both constants were a median 2% above those of a method in VASP, whose static constant erred by about 25% against measured oxides. That one was 1.6 to 1.8 times too high for five of nine films with much La or Zr, and only 0.4 to 0.6 of the four highest measured constants, those of Nb₂O₅, SrTa₂O₆, LaLuO₃ and a bismuth borate.", "electronic_dielectric_constant": 5.01, "static_dielectric_constant": 23.4, "mean_born_charges_e": {"Hf": 4.52, "La": 4.23, "N": -3.19, "O": -2.66}}, "run_times": ["r²SCAN+rVV10 relaxation, perturbation theory with a field and Allen–Feldman sums in our DFT code (100 atoms): 1,214 s on 16 vCPUs (AMD EPYC)."]}